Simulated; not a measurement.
{"formula": "Pt5Se4", "space_group": "P2_1/c", "property": "relaxed structure and ground state", "method": {"name": "r²SCAN+rVV10", "program": "dft", "spin_orbit_shift_from": {"band gap": "r²SCAN+rVV10+SOC", "formation energy": "r²SCAN+rVV10+SOC"}, "in_general": "The crystal is relaxed with density functional theory in a plane-wave PAW code, using r²SCAN+rVV10, with spin. That is r²SCAN, a meta-GGA functional, with the nonlocal rVV10 term for dispersion forces. DFT starts from a learned potential's guess (PET-MAD or PET-OMat) where that lies near the starting structure, and from the starting structure too where the guess goes far. A few collinear magnetic orders are tried wherever a moment survives, and the relaxation keeps the starting symmetry unless such an order lowers it. All this is at 0 K, for perfectly ordered crystals, without zero-point energy, spin–orbit coupling or a Hubbard U."}, "values": {"volume_Å3_per_atom": 18.54, "density_g_per_cm3": 12.85, "formation_energy_eV_per_atom": -0.362, "cohesive_energy_eV_per_atom": 4.96, "band_gap_eV": 0.0, "formation_energy_with_spin_orbit_eV_per_atom": -0.337, "band_gap_with_spin_orbit_eV": 0.0, "magnetic_order": "none"}, "structure": {"cell": {"a": 6.602, "b": 4.623, "c": 11.162, "beta": 101.55}, "sites": [["Pt", "2a", 0, 0, 0], ["Pt", "4e", 0.223, 0.1619, 0.6734], ["Pt", "4e", 0.3315, 0.668, 0.0023], ["Se", "4e", 0.089, 0.1352, 0.3617], ["Se", "4e", 0.4858, 0.5395, 0.3556]], "relaxed_in": "r²SCAN+rVV10", "starting_structure": "a measured one from the Crystallography Open Database", "before_relaxation": {"space_group": "P2_1/c", "cell": {"a": 6.577, "b": 4.61, "c": 11.122, "beta": 101.59}, "sites": [["Pt", "2a", 0, 0, 0], ["Pt", "4e", 0.223, 0.163, 0.674], ["Pt", "4e", 0.331, 0.67, 0.003], ["Se", "4e", 0.089, 0.132, 0.364], ["Se", "4e", 0.491, 0.532, 0.359]]}}, "measured": ["Measured at an unlisted temperature: a = 6.577 Å, b = 4.610 Å, c = 11.122 Å and β = 101.59° (Matković and Schubert, Journal of the Less Common Metals, 1977; COD 9012387). The relaxed volume is 1.0% larger. In the measured cell, the relaxed fractional coordinates put every atom within 0.06 Å of its measured place."], "notes_on_the_results": {"notes": ["Relaxed Pt₅Se₄: space group P2_1/c, 18 atoms in the primitive cell, 18.54 Å³ per atom, 12.85 g/cm³", "Neighbours: Pt1 has 2 Se at 2.44 Å and 4 Pt (2 at 2.67 and 2 at 2.69 Å). Pt2 has 4 Se (2 at 2.44, 1 at 2.57 and 1 at 2.61 Å) and 2 Pt at 2.65 and 2.69 Å [PtSe₄, with angles of 77 to 164°; 1 more Se at 3.42 Å]. Pt3 has 3 Se (1 at 2.45, 1 at 2.48 and 1 at 2.49 Å) and 3 Pt (1 at 2.65, 1 at 2.67 and 1 at 2.72 Å). Se1 has 4 Pt (2 at 2.44, 1 at 2.45 and 1 at 2.61 Å). Se2 has 4 Pt at 2.44 to 2.57 Å.", "Formation energy: −0.362 eV per atom, from fcc Pt (space group Fm-3m) and trigonal Se (space group P3_121).", "Magnetism: no moments. No lower state came from starting with parallel spins.", "Band gap (r²SCAN+rVV10): none, so it is a metal. The density of states at the Fermi level, averaged over about 0.1 eV, is 0.31 per eV per atom.", "In r²SCAN+rVV10 it is a metal with spin–orbit coupling and without it. The coupling lowers the density of states at the Fermi level by 0.01 per eV per atom, to 0.30.", "In r²SCAN+rVV10 the coupling raises the formation energy by 0.025 eV per atom, to −0.337."]}, "run_times": {"this_calculation": ["r²SCAN+rVV10 single point, 5 runs (18 atoms): from 7 s (108 k-points, light settings) to 19 s (288 k-points) on 16 vCPUs, summing to 69 s.", "r²SCAN+rVV10 relaxation (18 atoms, 120 k-points, 5 steps): 37 s on 16 vCPUs (AMD EPYC).", "r²SCAN+rVV10 single point with band energies (18 atoms, 144 k-points, bands at 213 k-points): 24 s on 16 vCPUs (AMD EPYC).", "r²SCAN+rVV10 single point with density of states (18 atoms, 60 k-points, 480-point k-mesh for the density of states): 19 s on 16 vCPUs (AMD EPYC).", "r²SCAN+rVV10+SOC single point with density of states (18 atoms, 60 k-points, 480-point k-mesh for the density of states): 2.9 min on 16 vCPUs (Intel Xeon).", "Together these used 86 vCPU-minutes."]}}